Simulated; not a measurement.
{"formula": "La3BeAlS7", "space_group": "P6_3", "property": "point defect", "of": {"defect": "interstitial H"}, "method": {"name": "r²SCAN supercell at one k-point, searched from several starting structures in PBEsol, corrected for its size, and set against HSE06's band edges", "program": "VASP 6.6.1, with our DFT code for the band edges and the permittivity, and pydefect 0.10.1 for the correction", "known_error": "Hydrogen's levels were 0.07 eV from measured ones on average in eight semiconductors, though in wide gaps it came out deep where a shallow state is also seen; formation energies were 0.5 eV off for Schottky and Frenkel pairs, nearly all in halides, and a like calculation of neutral oxygen vacancies was 0.8 eV off."}, "notes": ["Charges from +1 to −1 were calculated, in a supercell of 48 atoms whose images lie 10.2 Å apart. There, at one mean-value k-point, away from Γ, VASP relaxed eleven defect structures with PBEsol, and then, with r²SCAN, the best at each charge that the defect held. A relaxation stops, often at its first step in the second functional, once it is predicted to gain under 4 meV more in the first or 8 meV in the second, and that gain is counted. One that runs out of steps may have up to 50 meV left. The size correction (after Kumagai and Oba) uses a static permittivity of 16.6 to 19.7 by axis.", "Only its likeliest places were calculated, so a lower one may have been missed. Only the nearest neighbours are listed, so longer bonds may be left out. HSE06 often makes so wide a gap too narrow, by a few tenths of an eV or, in the widest, by over 2 eV, so levels may lie further from one edge or both than is given, and one just inside the true gap may be missed. The edges' error also passes into the formation energies of charged states, and of those with a shallow or localised carrier.", "The remaining notes are on the crystal's structure and ground state.", "The gap in r²SCAN is typically 20 to 30% too narrow, by our tests."], "caution": "Some of these results are doubtful; see the notes after them.", "structure": {"cell": {"a": 10.198, "c": 5.989}, "sites": [["La", "6c", 0.1411, 0.3916, 0], ["Be", "2b", "1/3", "2/3", 0.4126], ["Al", "2a", 0, 0, 0.2956], ["S", "2b", "1/3", "2/3", 0.7633], ["S", "6c", 0.0785, 0.2153, 0.5527], ["S", "6c", 0.1125, 0.5925, 0.2845]], "relaxed_in": "r²SCAN", "starting_structure": "a calculated one from the Materials Project"}, "values": {"host_band_gap_eV": 3.01, "stable_charges": [1, -1], "transition_levels": [{"charges": "+1/-1", "above_valence_band_eV": 1.78, "below_conduction_band_eV": 1.23}], "formation_energy_with_fermi_level_at_valence_band_top_eV": {"+1": -0.16, "0": 2.31, "-1": 3.39}, "formation_energy_with_fermi_level_in_mid_gap_eV": 1.34, "growth_for_these_energies": {"favours_the_defect": "most", "chemical_potentials_from_elements_at_0_K_eV": {"H": -0.71}, "in_equilibrium_with": ["H₂ gas at 1000 K and 1 bar"]}}, "ground_state": {"method": "r²SCAN", "program": "our DFT code", "energy_above_hull_meV_per_atom": 66, "magnetic_order": "none"}, "notes_on_the_results": {"notes": ["Aligned by the mean electrostatic potential, HSE06's valence-band top lies 0.34 eV below r²SCAN's, and its conduction-band bottom 0.14 eV above r²SCAN's, whose gap is 2.53 eV with the supercell's settings. Unless it is said below, a deep level stays put while those edges move, so its depth changes by that edge's shift.", "The level (+1/−1) takes more than one electron at once (negative U), and there the charge 0 lies 0.70 eV higher.", "At a charge of +1, it has 1 S at 1.40 Å. At a charge of −1, it has 2 La at 2.15 to 2.19 Å.", "Much of the conduction-band bottom lies on La, whose 4f levels r²SCAN misplaces, so the defect's levels are less sure than usual.", "H₂ is taken as no richer than at 1000 K and 1 bar, and all else is at 0 K. Steam and hydrogen's other gaseous compounds are counted only as solids at 0 K, so in a crystal that hydrogen reduces easily the true formation energy is higher. With the Fermi level less than 0.16 eV above the valence-band top its energy is below zero, so it would form until it had pushed the Fermi level back.", "The remaining notes are on the crystal's structure and ground state.", "The crystal lies 66 meV per atom above another structure of this formula, one from the Materials Project in space group P6_3 too but with its atoms arranged differently."]}, "run_times": {"this_property": ["Our DFT code, r²SCAN single point (24 atoms, 36 k-points): 31 s on 4 vCPUs (Intel Xeon).", "Our DFT code, HSE06 single point with band energies (24 atoms, 36 k-points, bands at 2 k-points): 1.7 min on 32 vCPUs (AMD EPYC).", "Our DFT code, r²SCAN single point with band energies (24 atoms, 45 k-points, bands at 4 k-points): 39 s on 4 vCPUs (Intel Xeon).", "Our DFT code, r²SCAN DFPT Γ-point phonons, permittivity and Born charges with their ground state (24 atoms, 45 k-points, further k-points of its own for the field's response): 2.8 min on 16 vCPUs (Intel Xeon).", "pydefect, finite-size charge corrections, 12 runs: 1 to 2 s each on 4 vCPUs (AMD EPYC), summing to 23 s.", "Its runs, timed or not, include those on the perfect crystal, and any on an element, but not those behind its hull of competing phases."]}}